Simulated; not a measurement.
{"formula": "MgIn15Bi4", "space_group": "P4/mmm", "property": "optical response and colour of a metal", "method": {"name": "r²SCAN+rVV10", "program": "dft", "known_error": "In our tests on 21 metals, its reflectance near 633 nm missed the measured one by 4 percentage points in the median, but by 19 to 28 in copper, TiN and AuAl₂, and in an earlier test by 38 in VN."}, "notes": ["The spectrum is that of independent particles, without local fields or spin–orbit coupling. The free electrons' damping isn't calculated, but taken as 0.1 eV. The transitions between bands are smeared by 0.1 eV, and their lifetimes, which would smooth peaks and dips, are left out.", "A reflectance is a flat surface's at normal incidence, and the colour is that of its mirror reflection in daylight. They and ε are means over polarisations. The film is free-standing and has that mean ε, and the sunlight is AM1.5G. The sphere is far smaller than the wavelength, and a value for a range is a mean over photon energy.", "The lowest plasmon is taken as the first energy at which ε₁ rises through zero with an ε₂ under 2, or under 5 if that zero is sharp. The strongest peak of energy loss can lie far higher. Over 8 eV ε₁ often grazes zero, so the plasmon can be many eV wide, and another zero could have counted. Its energy hasn't been tested against measurement."], "caution": "The crystal's structure or ground state is in some doubt; see the notes after the results.", "structure": {"cell": {"a": 4.425, "c": 27.785}, "sites": [["Mg", "1a", 0, 0, 0], ["In", "1c", 0.5, 0.5, 0], ["In", "2e", 0, 0.5, 0.5], ["In", "2h", 0.5, 0.5, 0.1729], ["In", "2h", 0.5, 0.5, 0.3818], ["In", "4i", 0, 0.5, 0.0862], ["In", "4i", 0, 0.5, 0.2941], ["Bi", "2g", 0, 0, 0.2082], ["Bi", "2g", 0, 0, 0.4084]], "relaxed_in": "r²SCAN+rVV10", "starting_structure": "a calculated one from the Alexandria database"}, "values": {"unscreened_plasma_energy_of_free_electrons_eV": 6.11, "least_unscreened_plasma_energy_over_polarisations_eV": 4.49, "polarisation_of_plasmon_and_onset": "across c", "lowest_plasmon_eV": 11.34, "interband_onset_eV": null, "reflectance_percent": {"450 nm": 80, "550 nm": 81, "633 nm": 82, "650 nm": 82}, "permittivity_at_633_nm": {"ε1": -31, "ε2": 24}, "interband_ε2": {"0.5 eV": 176, "0.75 eV": 102, "1 eV": 69, "1.25 eV": 51, "1.5 eV": 41, "2 eV": 23, "3 eV": 9.5, "5 eV": 2.1}, "plasmonic_quality_−ε1/ε2_at_633_nm": 1.3, "colour_CIELAB": {"L*": 92, "a*": 0, "b*": 1, "C*": 1}, "sunlight_absorbed_by_an_opaque_piece_percent": 17, "daylight_through_a_10_nm_film_percent": 14, "width_of_hyperbolic_range_eV": 0.0, "absorption_of_a_small_sphere_in_water_um2_per_um3": {"400 to 700 nm": 7.0, "700 to 1350 nm": 1.7}, "mean_interband_ε2_from_800_to_2500_nm": 79}, "ground_state": {"method": "r²SCAN+rVV10", "program": "dft", "energy_above_hull_meV_per_atom": 51, "magnetic_order": "none"}, "notes_on_the_results": {"notes": ["The free electrons' plasma energy is 6.11 eV (6.8 across c and 4.5 along c). The plasmon is given for light polarised across c, where the crystal conducts best. With the transitions between bands, the lowest plasmon lies at 11.34 eV, where that polarisation's ε₁ rises through zero and ε₂, with the free electrons' part, is 0.26.", "For light polarised across c, the ε₂ of the transitions between bands is already over 1 at 0.3 eV, the lowest energy that is looked at, so no onset is given. A clear window, in which it stays under 1 just above the plasmon, is looked for only where the plasmon lies under 5 eV.", "At 633 nm, depending on the polarisation, it reflects 83% across c and 79% along c, a contrast of 5 points by the unrounded values.", "The absorption of a small sphere of it in water has no strong, clear peak between 0.5 and 5 eV, but rises to 85 μm² per μm³ by 5 eV. The sphere's plasmon needs ε₁ near −3.5 and a small ε₂.", "The remaining notes are on the crystal's structure and ground state.", "The crystal's relaxation moved far from the starting structure."]}, "run_times": {"this_property": ["r²SCAN+rVV10 single point with independent-particle optics (20 atoms, 128 k-points, 64-point k-mesh for the optics, 287 bands, k·p interpolation between the k-points): 53 s on 16 vCPUs (AMD EPYC)."]}}